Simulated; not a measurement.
{"formula": "NiRh4IrGa2", "space_group": "P4/mmm", "property": "electric field gradients and quadrupole couplings", "method": {"name": "r²SCAN", "program": "our DFT code", "known_error": "These runs use our DFT code's usual PAW data, as the ground state did."}, "notes": ["The gradients are for atoms at rest. Vzz is the tensor's principal value of largest size. A coupling is the size of eQVzz/h, for the isotope's tabulated quadrupole moment Q (Stone, IAEA, INDC(NDS)-0833, 2021). A site's number counts its element's sites in the structure's order.", "Spin–orbit coupling is left out, which can move the gradients at and beside Ir. In our tests it moved some heavy elements' by next to nothing, and Bi's in Bi₂Se₃ by over half.", "The gradients are those of the magnetic state, whose order, uneven filling of the orbitals or slight distortion can give a site a gradient or an asymmetry that the structure's symmetry forbids. Where it makes a site's atoms differ, the largest is given. An NQR line leaves out the hyperfine field of that order, which would split it.", "The remaining notes are on the crystal's structure and ground state.", "r²SCAN can give a metal moments that are too large, or that the real one lacks, and can choose the wrong order."], "caution": "Some of these results are doubtful; see the notes after them.", "values": {"sites": {"Ni": {"Vzz_1e21_V_per_m2": 0.71, "asymmetry": 0.0, "isotope": "61Ni", "quadrupole_coupling_size_MHz": 2.8, "highest_NQR_line_MHz": 1.4}, "Rh": {"Vzz_1e21_V_per_m2": 3.96, "asymmetry": 0.15}, "Ir": {"Vzz_1e21_V_per_m2": -7.56, "asymmetry": 0.0, "Vzz_axis": "along c", "isotope": "191Ir", "quadrupole_coupling_size_MHz": 149, "highest_NQR_line_MHz": 74.6}, "Ga1": {"Vzz_1e21_V_per_m2": -0.57, "asymmetry": 0.0, "isotope": "69Ga", "quadrupole_coupling_size_MHz": 2.36, "highest_NQR_line_MHz": 1.18}, "Ga2": {"Vzz_1e21_V_per_m2": -1.51, "asymmetry": 0.0, "isotope": "69Ga", "quadrupole_coupling_size_MHz": 6.25, "highest_NQR_line_MHz": 3.12}}}, "structure": {"cell": {"a": 3.89, "c": 7.104}, "sites": [["Ni", "1a", 0, 0, 0], ["Rh", "4i", 0, 0.5, 0.2417], ["Ir", "1d", 0.5, 0.5, 0.5], ["Ga", "1b", 0, 0, 0.5], ["Ga", "1c", 0.5, 0.5, 0]], "relaxed_in": "r²SCAN", "starting_structure": "a calculated one from the Open Quantum Materials Database"}, "ground_state": {"method": "r²SCAN", "program": "our DFT code", "energy_above_hull_meV_per_atom": 103, "magnetic_order": "antiferromagnetic", "kind_of_order_is_decided_in_this_method": false}, "notes_on_the_results": {"notes": ["By Löwdin's projections in our DFT code, Ir's d orbitals hold 7.86 electrons, and dxy + dx²−y² − (dxz + dyz)/2 − dz² is 0.00, with z along the axis of Vzz. These counts move charge from anions to cations, so they compare only between sites with like neighbours, and to about 0.03 electron. A positive imbalance makes Vzz more positive, but uneven p orbitals, which aren't counted, often outweigh it.", "The gradient at Ir is less sure than the known error says.", "The gradient at Ni is less sure than the known error says. In our repeats of gradients over 0.3 × 10²¹ V/m² that passed our other checks, our DFT code's and VASP's sizes differed by over a quarter at 17 of 48 sites of Ni, against 4% of the sites of most other elements.", "At Ni, Rh, Ga1 and Ga2, a coarser mesh of k-points may change the gradient by up to a quarter, or by 0.04 × 10²¹ V/m² where it is small.", "The remaining notes are on the crystal's structure and ground state.", "The magnetic order is undecided, since the lowest states are too close to rank with confidence."]}, "run_times": {"this_property": ["Our DFT code, r²SCAN single point with electric field gradients (16 atoms, 864 k-points, spin-polarised): 75 s on 16 vCPUs (Intel Xeon).", "Our DFT code, r²SCAN single point with electric field gradients on a coarser k-mesh as a check (16 atoms, 400 k-points, spin-polarised): 4.3 min on 4 vCPUs (Intel Xeon).", "Our DFT code, r²SCAN single point (16 atoms, 400 k-points, spin-polarised): 44 s on 16 vCPUs (AMD EPYC).", "Together these used 49 vCPU-minutes."]}}